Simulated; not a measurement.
{"formula": "Rb2LiAsI6", "space_group": "I4", "property": "Bader charges", "method": {"name": "r²SCAN+rVV10, with Bader's analysis of the density", "program": "our DFT code", "known_error": "In our tests on over 100 crystals, our DFT code's and VASP's mean charges of an element differed by 0.01 e in the median, and by about 0.3 e at most, in perchlorates, where our DFT code's match a calculation with all the electrons."}, "notes": ["Sites are numbered by element in the order of the structure's list, and are given only where an element's atoms differ by 0.05 e or more.", "A Bader charge is not an oxidation state: in a salt it's usually smaller, and in an alloy it also counts how the atoms share the space.", "Our own script averages the atoms' charges, and gives any maximum of the density on a bond between two like atoms of a non-metal or metalloid to those atoms.", "The values leave out spin–orbit coupling.", "The remaining notes are on the crystal's structure and ground state.", "The gap of a halide in r²SCAN+rVV10 is typically 25 to 35% too narrow, by our tests.", "With spin–orbit coupling a gap in r²SCAN+rVV10 is usually too narrow, so it needn't be nearer the real one than the gap without."], "structure": {"cell": {"a": 7.83, "c": 12.407}, "sites": [["Rb", "4b", 0, 0.5, 0], ["Li", "2a", 0, 0, 0.2052], ["As", "2a", 0, 0, 0.7405], ["I", "2a", 0, 0, 0.5181], ["I", "2a", 0, 0, 0.9841], ["I", "8c", 0.1878, 0.6906, 0.251]], "relaxed_in": "r²SCAN+rVV10", "starting_structure": "a calculated one from the Alexandria database"}, "values": {"mean_charges_e": {"Rb": 0.85, "Li": 0.9, "As": 0.68, "I": -0.55}, "charges_of_unlike_sites_e": {"I1": -0.44, "I2": -0.67, "I3": -0.54}, "mean_basin_volumes_Å3": {"Rb": 30.9, "Li": 4.2, "As": 18.3, "I": 49.4}}, "ground_state": {"method": "r²SCAN+rVV10", "program": "our DFT code", "energy_above_hull_meV_per_atom": 31, "magnetic_order": "none"}, "run_times": {"this_property": ["Our DFT code, r²SCAN+rVV10 single point with Bader charges (10 atoms, 5×5×5 k-mesh): 27 s on 4 vCPUs (AMD EPYC)."]}}